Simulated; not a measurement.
{"formula": "RbTiO(AsO4)", "space_group": "Pna2_1", "property": "relaxed structure and ground state", "method": {"name": "r²SCANh", "program": "dft", "in_general": "The crystal is relaxed with density functional theory in a plane-wave PAW code, using r²SCANh, a hybrid of r²SCAN with a tenth of exact exchange, with spin. DFT starts from a learned potential's guess (PET-MAD or PET-OMat) where that lies near the starting structure, and from the starting structure too where the guess goes far. A few collinear magnetic orders are tried wherever a moment survives, and the relaxation keeps the starting symmetry unless such an order lowers it. All this is at 0 K, for perfectly ordered crystals, without zero-point energy, spin–orbit coupling, a Hubbard U or long-range dispersion forces. Here r²SCAN relaxes each crystal first and searches its magnetic orders. r²SCANh then relaxes it again on a coarser k-mesh, and its energy is corrected to the usual mesh by the change that r²SCAN shows between the two. That leaves an error of about 2 meV per atom in an insulator, and up to 20 in a metal. Where both functionals give a crystal no moments and a gap of over 0.15 eV, and r²SCAN shows that the coarser mesh displaces its structure, that is corrected in the same way."}, "structure": {"cell": {"a": 13.238, "b": 6.678, "c": 10.735}, "sites": [["Rb", "4a", 0.1096, 0.1922, 0], ["Rb", "4a", 0.1181, 0.7821, 0.2477], ["Ti", "4a", 0.1281, 0.5046, 0.5683], ["Ti", "4a", 0.2476, 0.7658, 0.8188], ["As", "4a", 0.0004, 0.3312, 0.3132], ["As", "4a", 0.1799, 0.0065, 0.5603], ["O", "4a", 0.0109, 0.5372, 0.6801], ["O", "4a", 0.0129, 0.4919, 0.4302], ["O", "4a", 0.1003, 0.8207, 0.8346], ["O", "4a", 0.1047, 0.1896, 0.2924], ["O", "4a", 0.1078, 0.2061, 0.5925], ["O", "4a", 0.11, 0.8052, 0.5246], ["O", "4a", 0.218, 0.5617, 0.6825], ["O", "4a", 0.2179, 0.4499, 0.4331], ["O", "4a", 0.2416, 0.5446, 0.9381], ["O", "4a", 0.2429, 0.4613, 0.1815]], "relaxed_in": "r²SCANh", "starting_structure": "a measured one from the Crystallography Open Database", "before_relaxation": {"space_group": "Pna2_1", "cell": {"a": 13.26, "b": 6.677, "c": 10.766}, "sites": [["Rb", "4a", 0.1092, 0.1936, 0], ["Rb", "4a", 0.1171, 0.7824, 0.2474], ["Ti", "4a", 0.126, 0.5053, 0.5757], ["Ti", "4a", 0.2487, 0.7699, 0.8263], ["As", "4a", 0.0003, 0.3284, 0.3188], ["As", "4a", 0.1797, 0.005, 0.5642], ["O", "4a", 0.0106, 0.539, 0.686], ["O", "4a", 0.0122, 0.489, 0.4349], ["O", "4a", 0.1, 0.8235, 0.8382], ["O", "4a", 0.1052, 0.1877, 0.2965], ["O", "4a", 0.107, 0.2036, 0.5959], ["O", "4a", 0.1102, 0.8031, 0.5286], ["O", "4a", 0.2176, 0.5566, 0.6853], ["O", "4a", 0.2187, 0.4524, 0.4357], ["O", "4a", 0.2412, 0.5448, 0.9424], ["O", "4a", 0.2429, 0.459, 0.1844]]}}, "values": {"volume_Å3_per_atom": 14.83, "density_g_per_cm3": 4.03, "band_gap_eV": 4.59, "least_direct_gap_eV": 4.59, "magnetic_order": "none"}, "measured": ["Measured at 295 K: a = 13.260 Å, b = 6.677 Å and c = 10.766 Å (Nordborg et al., Acta Crystallographica C, 2000; COD 2010745). The relaxed volume is 0.4% smaller. In the measured cell, the relaxed fractional coordinates put every atom within 0.05 Å of its measured place."], "notes_on_the_results": {"notes": ["Relaxed RbTiO(AsO₄): space group Pna2_1, 64 atoms in the primitive cell, 14.83 Å³ per atom, 4.03 g/cm³", "Neighbours: Rb1 and Rb2 have 9 O at 2.76 to 3.42 Å [more O from 3.80 Å]. Ti1 and Ti2 have 6 O at 1.75 to 2.13 Å [TiO₆ octahedron, uneven bonds, angles 78 to 102°]. As1 and As2 have 4 O at 1.66 to 1.69 Å [AsO₄ tetrahedron, angles 105 to 113°]. O1, O2, O6 and O9 have 1 As at 1.66 to 1.69 Å, 1 Ti at 1.96 to 2.13 Å (As–O–Ti 127 to 131°) and 2 Rb at 2.76 to 3.27 Å. O3 has 1 As at 1.69 Å, 1 Ti at 1.99 Å (As–O–Ti 131°) and 1 Rb at 3.05 Å. O4 and O10 have 1 As at 1.68 to 1.69 Å, 1 Ti at 1.97 to 2.04 Å (As–O–Ti 129 to 131°) and 2 Rb (1 at 2.77 to 2.80 and 1 at 3.14 to 3.18 Å). O5 has 1 As at 1.68 Å, 1 Ti at 2.03 Å (As–O–Ti 133°) and 1 Rb at 3.42 Å. O7 has 2 Ti at 1.75 and 2.04 Å (141° apart) and 2 Rb at 2.95 and 3.13 Å. O8 has 2 Ti at 1.80 and 1.91 Å (144° apart) and 2 Rb at 2.89 and 3.26 Å. The shortest Rb–As distance is 3.46 Å, Ti–Ti 3.52 Å, Rb–Ti 3.76 Å and Rb–Rb 3.82 Å.", "Formation energy: −2.366 eV per atom, from bcc Rb (space group Im-3m), hcp Ti (space group P6_3/mmc), grey As (space group R-3m) and O₂ molecules.", "Magnetism: no moments.", "r²SCAN had relaxed the crystal to 14.95 Å³ per atom.", "Band gap (r²SCANh): 4.59 eV, direct, at Γ. On this structure r²SCAN's gap is 3.69 eV, and direct."]}, "run_times": {"this_calculation": ["The learned potential PET-MAD, first guess at the structure, which DFT may not use (64 atoms): 22 s on 4 vCPUs (AMD EPYC).", "r²SCAN single point, 3 runs (64 atoms): from 49 s (54 k-points) to 92 s (12 k-points, spin-polarised) on 16 vCPUs (Intel Xeon), summing to 3.2 min.", "r²SCAN single point (64 atoms, 4 k-points): 29 s on 4 vCPUs (Intel Xeon).", "r²SCAN relaxation (64 atoms, 12 k-points, 6 steps): 89 s on 16 vCPUs (Intel Xeon).", "r²SCANh relaxation (64 atoms, 4 k-points, 7 steps): 2.0 min on 32 vCPUs (Intel Xeon).", "r²SCAN single point with band energies, 2 runs (64 atoms, 12 k-points): 66 s (bands at 39 k-points) and 71 s (bands at 20 k-points) on 16 vCPUs (Intel Xeon).", "r²SCANh single point with band energies (64 atoms, 8 k-points, bands at 2 k-points): 66 s on 32 vCPUs (AMD EPYC).", "Together these used 3.6 vCPU-hours."]}}